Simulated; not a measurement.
{"title": "CH₃(g) + H* → CH₄(g), at a surface Ge atom next to Si on H-covered Si(001)-2×1", "sort": "abstraction by a radical", "process": "epitaxy on Si from the vapour, or its doping, pretreatment or contamination", "equation": "CH₃(g) + H* → CH₄(g)", "surface": "H-covered Si(001)-2×1: rows of dimers, eight to a cell. Each dangling bond bears H. The site is the two atoms of one dimer (Ge and Si), which each bear H. The step takes place at the first of those two atoms. In the equation, * marks a group on the surface.", "molecules": ["the methyl radical"], "series": [{"series": "abstraction by a radical, as the reaction changes (crystal: Si; face: (001)-2×1; cover of the other sites: H; at a surface Ge atom next to Si)", "what_changes": "the reaction", "here": "CH₃(g) + H* → CH₄(g)"}, {"series": "abstraction by a radical, as the site's atoms change (reaction: CH₃(g) + H* → CH₄(g); crystal: Si; face: (001)-2×1; cover of the other sites: H)", "what_changes": "the site's atoms", "here": "at a surface Ge atom next to Si"}], "method": {"slab": "The slab has 7 atomic layers, and was built at the bulk's r²SCAN+rVV10 lattice constants. Its lowest two layers are held, as is the underside's ending of H. The top's reconstruction and cover were chosen, and weren't tested against others. For this record DFT relaxed all but the 64 held atoms of the slab's 160 (GeSi₁₁₁H₄₈), in a periodic cell of 15.37 by 15.37 Å at 90° (2.36 nm²) that is 27.5 Å high. Any DFT that went into making the slab beforehand, as for its lattice constants, was done in our DFT code, another plane-wave PAW code.", "dft": "Plane-wave PAW DFT in VASP 6.6.1, with a cutoff of 500 eV, the single k-point (0.25, 0.25), Gaussian smearing of 0.02 eV and a dipole correction. Each gas is one molecule in a box, at the same cutoff. The PAW datasets are VASP's C_GW_new, Ge_d, H_GW and Si, whose projectors are applied in real space on slabs. Structures were converged on r²SCAN+rVV10's own forces, to 0.03 eV/Å unless a doubt says otherwise, by our optimiser, in which a learned potential only chooses the next point. Each energy is then a single point from a fresh start, with its total moment held at a whole number. Where a closed shell on a slab had orbitals that polarise easily, or a narrow gap, a start with opposed moments was tried too, and a triplet if that won, if the gap was narrow or, in r²SCAN+rVV10, if one atom had filled and empty levels close together. A molecule with a small gap was tried at other total moments. Other methods began from r²SCAN+rVV10's moments, and on a slab kept an open shell's total. The lowest state is given, and that search can miss a lower one. The values in HSE06-D3(BJ), rev-vdW-DF2 and RPBE are such single points on r²SCAN+rVV10's structures, and not those methods' own minima or saddles. RPBE has no dispersion term, so can put a state that dispersion binds, as it does a large adsorbed molecule, far too high. Short launches in RPBE start each run, seed its spins, and print the charges of r²SCAN+rVV10's orbitals, which they then hold still. Their energies and forces, of which VASP can warn, aren't used.", "search": "Paths were searched with the potential PET-MAD (PET-MAD-S 1.6, learned from r²SCAN without spin), with D3(BJ) added. From 1 choice of reacting atoms it relaxed 80 poses with the bonds half made, tried to climb from 10 of them to saddles, and drove the bonds from 10 other starts, and found 10 paths, repeats included. One of the lowest paths was then tried in DFT. Each saddle has a negative curvature in DFT, and was followed down on both sides. A lower path, or another reaction altogether, may exist. Any barrier between the gas and the path's start wasn't searched for in DFT.", "clusters": "A value “on a cluster” is the slab's in HSE06-D3(BJ), plus the named method's less HSE06-D3(BJ)'s on CH13GeSi3, which is cut from each structure around the reacting atoms, with H on its 8 cut bonds. A gas is its own cluster. Those runs are PySCF's, all-electron and scalar-relativistic (X2C), with density fitting and no counterpoise correction. The functionals are in x2c-TZVPPall with added diffuse functions, and the VV10 and rVV10 terms are evaluated on densities that were converged without them. CCSD(T) is on restricted Hartree–Fock orbitals in x2c-TZVPPall, with a frozen core, and without the empty natural orbitals that MP2 and HSE06 hardly fill. MP2 adds those orbitals and the step to x2c-QZVPPall with diffuse functions, without extrapolating. Whatever the cluster leaves out, such as most of a molecule's binding by dispersion, stays the hybrid's. As a test of the cut, the change from r²SCAN+rVV10 to HSE06-D3(BJ) in the reaction energy differs by 0.02 eV between cluster and slab, or 1% of that value. In six other cases, ωB97M-V's values on a cluster lay a mean 0.07 eV (6%) from its values on the whole slab in our DFT code, mostly binding more, and 0.19 eV (25%) for one adsorption.", "zero_point_terms": "They are harmonic, from the vibrations of 10 atoms at and around the reacting bonds, with all the others held. Each is for r²SCAN+rVV10's own states, and needn't suit a method whose value is between others. DFT's are from central differences of 0.03 Å, which soften the turning of an X–H, so that a free H₂'s or HF's reads up to about 200i cm⁻¹. "}, "known_errors": ["This sort of step missed our check against measurements. Against 3 measured activation energies for an H atom to take hydrogen from silicon or diamond, with zero-point terms added and the lowest of our mechanisms for each, r²SCAN+rVV10 was off by 0.15 eV on average (131% of their mean size), and too low in each. Most of that error is diamond's, as silicon has almost no barrier. These checks, and any counts of repeated searches, are from calculations in our DFT code, another code. On our DFT code's structures for 81 cases, VASP's barriers and energies differed from that code's by a mean 0.016 eV in r²SCAN+rVV10 (1.4% of their mean size), by 0.009 eV or less in HSE06-D3(BJ) and RPBE (under 1%), and by 0.031 eV in rev-vdW-DF2 (3%). In the 38 quickest of 64 cases that were repeated whole, r²SCAN+rVV10's values differed by a median 0.013 eV (1%). But three of those searches ended with another path or site, and had values up to fourfold, or 1.5 eV, apart.", "In 94 random steps of this kind, a second search with two to four times the tries found a path more than 0.1 eV lower, or one with no barrier, in 6, where barriers averaged 1.0 eV. Six slower ones hadn't ended, and neither search can find a mechanism that wasn't among its routes.", "In our DFT code, a finer k-mesh moved barriers and reaction energies by under 0.01 eV on average (under 1%), and by 0.17 eV at most.", "Energies are electronic ones, extrapolated to no smearing, with no zero-point, thermal or entropy terms and no spin–orbit coupling. They hold for this slab and coverage, and the slab's size wasn't varied for this case."], "reacting_bonds": {"site_and_mechanism": "the radical bonds to the H atom", "bonds_to_form": ["C161–H159"], "bonds_to_break": ["Ge11–H159"]}, "outcome": "One saddle was found on the path. The path's largest rise is from the path's end to the products apart.", "values": [{"quantity": "barrier", "definition": "The energy of the saddle less that of the path's start.", "eV": {"r²SCAN+rVV10": 0.03, "CCSD(T) on a cluster": 0.12, "HSE06-D3(BJ)": 0.05, "rev-vdW-DF2": -0.02, "RPBE": -0.1, "ωB97M-V on a cluster": 0.11}, "agreement": "The slab's 3 methods with dispersion lie on both sides of zero, and span 0.07 eV.", "zero_point_term_to_add_eV": {"r²SCAN+rVV10": 0.0}}, {"quantity": "saddle's energy from the gas", "definition": "The energy of the saddle less that of the reactants apart. It's negative where the saddle lies below the gas's level.", "eV": {"r²SCAN+rVV10": -0.08, "CCSD(T) on a cluster": -0.02, "HSE06-D3(BJ)": -0.11, "rev-vdW-DF2": -0.16, "RPBE": 0.04, "ωB97M-V on a cluster": -0.04}, "agreement": "The slab's 3 methods with dispersion agree on the sign, and span 0.08 eV. RPBE, without dispersion, has the opposite sign to r²SCAN+rVV10.", "zero_point_term_to_add_eV": {"r²SCAN+rVV10": 0.03}}, {"quantity": "reverse barrier", "definition": "The energy of the saddle less that of the path's end.", "eV": {"r²SCAN+rVV10": 1.51, "CCSD(T) on a cluster": 1.62, "HSE06-D3(BJ)": 1.62, "rev-vdW-DF2": 1.6, "RPBE": 1.54, "ωB97M-V on a cluster": 1.69}, "agreement": "The slab's 3 methods with dispersion span 0.11 eV, or 7% of r²SCAN+rVV10's value.", "zero_point_term_to_add_eV": {"r²SCAN+rVV10": -0.19}}, {"quantity": "largest rise", "definition": "Each method's own largest rise from one state to a later one, between the reactants and the products, among the states that it calculated. In r²SCAN+rVV10 it's from the path's end to the products apart.", "eV": {"r²SCAN+rVV10": 0.13, "CCSD(T) on a cluster": 0.15, "HSE06-D3(BJ)": 0.17, "rev-vdW-DF2": 0.14, "RPBE": 0.13, "ωB97M-V on a cluster": 0.15}, "agreement": "The slab's 3 methods with dispersion span 0.04 eV, or 31% of r²SCAN+rVV10's value.", "zero_point_term_to_add_eV": {"r²SCAN+rVV10": -0.02}}, {"quantity": "adsorption energy", "definition": "The energy of the path's start less that of the reactants apart. It's negative where the gas binds, before it reacts. Only places near the reacting sites were searched.", "eV": {"r²SCAN+rVV10": -0.11, "CCSD(T) on a cluster": -0.14, "HSE06-D3(BJ)": -0.16, "rev-vdW-DF2": -0.14, "RPBE": 0.13, "ωB97M-V on a cluster": -0.15}, "agreement": "The slab's 3 methods with dispersion agree on the sign, and span 0.05 eV, or 45% of r²SCAN+rVV10's value. RPBE, without dispersion, has the opposite sign to r²SCAN+rVV10.", "zero_point_term_to_add_eV": {"r²SCAN+rVV10": 0.03}}, {"quantity": "reaction energy", "definition": "The energy of the products apart less that of the reactants apart. It's negative where the step releases energy. The surface after was relaxed from this path's end, and may not be in its lowest form.", "eV": {"r²SCAN+rVV10": -1.46, "CCSD(T) on a cluster": -1.49, "HSE06-D3(BJ)": -1.57, "rev-vdW-DF2": -1.62, "RPBE": -1.62, "ωB97M-V on a cluster": -1.58}, "agreement": "The slab's 3 methods with dispersion agree on the sign, and span 0.16 eV, or 11% of r²SCAN+rVV10's value. RPBE, without dispersion, has the same sign as r²SCAN+rVV10.", "zero_point_term_to_add_eV": {"r²SCAN+rVV10": 0.2}}, {"quantity": "reaction energy before anything leaves", "definition": "The energy of the path's end less that of the reactants apart.", "eV": {"r²SCAN+rVV10": -1.59, "CCSD(T) on a cluster": -1.64, "HSE06-D3(BJ)": -1.73, "rev-vdW-DF2": -1.76, "RPBE": -1.5, "ωB97M-V on a cluster": -1.73}, "agreement": "The slab's 3 methods with dispersion agree on the sign, and span 0.17 eV, or 11% of r²SCAN+rVV10's value. RPBE, without dispersion, has the same sign as r²SCAN+rVV10.", "zero_point_term_to_add_eV": {"r²SCAN+rVV10": 0.22}}, {"quantity": "desorption energy of what leaves", "definition": "The energy of the products apart less that of the path's end. It includes the surface's relaxation afterwards, and no barrier to it was searched for.", "eV": {"r²SCAN+rVV10": 0.13, "CCSD(T) on a cluster": 0.15, "HSE06-D3(BJ)": 0.17, "rev-vdW-DF2": 0.14, "RPBE": -0.12, "ωB97M-V on a cluster": 0.15}, "agreement": "The slab's 3 methods with dispersion agree on the sign, and span 0.04 eV, or 31% of r²SCAN+rVV10's value. RPBE, without dispersion, has the opposite sign to r²SCAN+rVV10.", "zero_point_term_to_add_eV": {"r²SCAN+rVV10": -0.02}}], "rate_constants": {"about": "log₁₀ of rates in s⁻¹ over one saddle at one site, by harmonic transition-state theory. Each takes its method's energies, and r²SCAN+rVV10's quantum vibrations of the atoms that the zero-point terms cover, with those under 50 cm⁻¹ raised to that. The spread is that of the methods with dispersion. It isn't the whole error, since tunnelling, other paths, anharmonic motion and the other atoms' entropy are left out. None is given where a barrier is too low for the theory, or from a molecule that the method binds by under 3kT. They haven't been checked against measurements, and aren't rates of growth or etching.", "tables": [{"of": "From the gas over the saddle. It's for a free site and an ideal gas at 1 Torr, and holds while adsorbed molecules mostly desorb again. None is given where they would mostly fill the site.", "rates": [{"celsius": 400, "log10_per_second": {"r²SCAN+rVV10": 4.5, "CCSD(T) on a cluster": 4.0, "HSE06-D3(BJ)": 4.7, "rev-vdW-DF2": 5.0, "RPBE": 3.6, "ωB97M-V on a cluster": 4.1}, "spread_in_decades": 1.0}, {"celsius": 600, "log10_per_second": {"r²SCAN+rVV10": 4.5, "CCSD(T) on a cluster": 4.2, "HSE06-D3(BJ)": 4.7, "rev-vdW-DF2": 5.0, "RPBE": 3.8, "ωB97M-V on a cluster": 4.3}, "spread_in_decades": 0.8}, {"celsius": 800, "log10_per_second": {"r²SCAN+rVV10": 4.6, "CCSD(T) on a cluster": 4.3, "HSE06-D3(BJ)": 4.7, "rev-vdW-DF2": null, "RPBE": 4.0, "ωB97M-V on a cluster": 4.4}}, {"celsius": 1000, "log10_per_second": {"r²SCAN+rVV10": 4.7, "CCSD(T) on a cluster": 4.4, "HSE06-D3(BJ)": 4.8, "rev-vdW-DF2": null, "RPBE": 4.2, "ωB97M-V on a cluster": 4.5}}]}]}, "notes": ["Where two minima follow each other on the path, the saddle between them wasn't located. They can differ in conformation or in bonding.", "In the potential, 10 of the 10 paths that were found reached the product with no saddle.", "HSE06-D3(BJ)'s exact exchange is on VASP's coarser grid (PRECFOCK = Fast). "], "states": {"about": "All of these are r²SCAN+rVV10's, unless a key names another method. An atom's number is its place in the cell, and a bonded neighbour is any atom within about 1.3 times the sum of the covalent radii, which at a saddle can be a mere contact. Energies count from the surface before the step, with any arriving gas far away. An imaginary wavenumber is from DFT's curvature along a direction that the optimiser's model gave, so its size is roughly a lower limit. Stiff vibrations are the harmonic ones above 1300 cm⁻¹, of the atoms around the reacting bonds alone. An atom's moment is that within its Voronoi cell. A slab's gap and edges are those of the whole thin slab at its k-points, surface states and underside included, so they aren't the material's own. Those points omit Γ, so they can overstate even the slab's gap, and serve only to compare states. Where a molecule has no bound empty level, its LUMO is a state of its box. The dipole is the whole cell's, and is positive where its positive end is on top. Bader's charges are left out where their basins were doubtful, and on a slab with covalent bonds between like atoms, where their signs can mislead. Hirshfeld's are on another scale, and are usually several times smaller. ", "in_order": [{"state": "the surface before the step", "is": "a minimum", "lengths_Å": {"Ge11–H159": 1.54}, "stiff_vibrations_per_cm": [2063, 2158], "bonded_neighbours_Å": {"Ge11": "H159 1.54, Si23 2.39, Si27 2.39, Si12 2.45", "H159": "Ge11 1.54"}, "hirshfeld_charges_e": {"Ge11": 0.05, "H159": -0.06}, "gap_eV": {"r²SCAN+rVV10": 1.98, "HSE06-D3(BJ)": 2.42}, "band_edges_from_the_vacuum_eV": {"r²SCAN+rVV10": {"highest_filled": -5.38, "lowest_empty": -3.39}, "HSE06-D3(BJ)": {"highest_filled": -5.61, "lowest_empty": -3.2}}, "dipole_e_Å": 0.21}, {"state": "the arriving gas", "is": "a molecule of CH₃", "stiff_vibrations_per_cm": [1393, 1394, 3103, 3287, 3291], "bonded_neighbours_Å": {"C161": "H162 1.08, H163 1.08, H164 1.08"}, "hirshfeld_charges_e": {"C161": -0.12}, "moments_muB": {"molecule": 1.0, "C161": 0.73}, "homo_lumo_gap_eV": {"r²SCAN+rVV10": 3.83, "HSE06-D3(BJ)": 4.4}}, {"state": "the path's start", "is": "a minimum", "energy_eV": -0.11, "lengths_Å": {"C161–H159": 2.83, "Ge11–H159": 1.53}, "stiff_vibrations_per_cm": [1382, 1387, 2091, 2157, 3093, 3278, 3285], "bonded_neighbours_Å": {"Ge11": "H159 1.53, Si23 2.39, Si27 2.40, Si12 2.44", "H159": "Ge11 1.53", "C161": "H162 1.08, H164 1.08, H163 1.08"}, "hirshfeld_charges_e": {"Ge11": 0.06, "H159": -0.06, "C161": -0.11}, "moments_muB": {"cell": 1.0, "C161": 0.71}, "gap_eV": {"r²SCAN+rVV10": 1.98, "HSE06-D3(BJ)": 2.41}, "dipole_e_Å": 0.22}, {"state": "intermediate 1", "is": "a minimum", "energy_eV": -0.09, "lengths_Å": {"C161–H159": 2.33, "Ge11–H159": 1.54}}, {"state": "the saddle", "is": "a saddle", "energy_eV": -0.08, "lengths_Å": {"C161–H159": 2.05, "Ge11–H159": 1.57}, "angles_deg": {"Ge11–H159–C161": 161}, "stiff_vibrations_per_cm": [1387, 1389, 1695, 2153, 3091, 3269, 3277], "bonded_neighbours_Å": {"Ge11": "H159 1.57, Si27 2.40, Si23 2.40, Si12 2.45", "H159": "Ge11 1.57", "C161": "H164 1.08, H162 1.08, H163 1.08"}, "hirshfeld_charges_e": {"Ge11": 0.05, "H159": -0.05, "C161": -0.1}, "moments_muB": {"cell": 1.0, "C161": 0.62}, "gap_eV": {"r²SCAN+rVV10": 1.97, "HSE06-D3(BJ)": 2.41}, "dipole_e_Å": 0.28}, {"state": "the path's end", "is": "a minimum", "energy_eV": -1.59, "lengths_Å": {"C161–H159": 1.09, "Ge11–H159": 3.58}, "bonded_neighbours_Å": {"Ge11": "Si27 2.39, Si23 2.39, Si12 2.45", "H159": "C161 1.09", "C161": "H163 1.09, H164 1.09, H162 1.09, H159 1.09"}, "hirshfeld_charges_e": {"Ge11": 0.03, "H159": 0.02, "C161": -0.17}, "moments_muB": {"cell": 1.0, "Ge11": 0.56}, "gap_eV": {"r²SCAN+rVV10": 1.02, "HSE06-D3(BJ)": 1.39}, "dipole_e_Å": 0.23}, {"state": "the surface after the step", "is": "a minimum", "stiff_vibrations_per_cm": [2159], "bonded_neighbours_Å": {"Ge11": "Si23 2.39, Si27 2.39, Si12 2.45"}, "hirshfeld_charges_e": {"Ge11": 0.01}, "moments_muB": {"cell": 1.0, "Ge11": 0.6}, "gap_eV": {"r²SCAN+rVV10": 1.02, "HSE06-D3(BJ)": 1.39}, "band_edges_from_the_vacuum_eV": {"r²SCAN+rVV10": {"highest_filled": -5.09, "lowest_empty": -4.07}, "HSE06-D3(BJ)": {"highest_filled": -5.27, "lowest_empty": -3.88}}, "dipole_e_Å": 0.2}, {"state": "the leaving gas", "is": "a molecule of CH₄", "lengths_Å": {"C161–H159": 1.09}, "bonded_neighbours_Å": {"H159": "C161 1.09", "C161": "H159 1.09, H164 1.09, H163 1.09, H162 1.09"}, "hirshfeld_charges_e": {"H159": 0.04, "C161": -0.16}, "homo_lumo_gap_eV": {"r²SCAN+rVV10": 9.68, "HSE06-D3(BJ)": 10.15}}]}, "structures": {"about": "Positions in Å of the reacting groups and the atoms that hold them, with the vacuum along +z. The slab is periodic in its plane, so two bonded atoms may be printed a cell apart. The minima and saddles are r²SCAN+rVV10's.", "the path's start": "Ge11 8.42 7.67 15.03; Si12 10.87 7.68 14.98; Si23 7.80 5.74 13.76; Si27 7.79 9.63 13.79; H159 7.90 7.63 16.47; C161 6.03 9.52 17.43; H162 5.57 8.55 17.50; H163 5.54 10.32 16.90; H164 6.99 9.69 17.90", "the saddle": "Ge11 8.39 7.69 15.04; Si12 10.85 7.69 14.99; Si23 7.79 5.75 13.76; Si27 7.79 9.63 13.76; H159 7.76 7.73 16.47; C161 6.43 8.11 17.99; H162 6.06 7.09 18.03; H163 5.87 8.85 17.43; H164 7.19 8.43 18.69", "the path's end": "Ge11 8.42 7.69 15.00; Si12 10.87 7.69 14.98; Si23 7.78 5.74 13.76; Si27 7.78 9.64 13.76; H159 5.76 9.56 16.50; C161 5.94 9.15 17.50; H162 6.14 8.08 17.41; H163 5.06 9.31 18.12; H164 6.81 9.64 17.94"}, "run_times": ["relaxations with the learned potential PET-MAD and D3(BJ) (160 atoms): 31 s on 8 vCPUs (AMD EPYC).", "search for the step's paths with the learned potential PET-MAD and D3(BJ) (164 atoms): 884 s on 16 vCPUs (AMD EPYC).", "single points of a molecule or a capped cluster in HSE06-D3(BJ), ωB97M-V, r²SCAN+rVV10, in a triple-zeta basis, in PySCF, 7 runs (4 to 18 atoms): 14 to 297 s each on 8 vCPUs (AMD EPYC, Intel Xeon).", "CCSD(T) of a molecule or a capped cluster in a triple-zeta basis, with MP2 in a quadruple-zeta one, in PySCF, 3 runs (4 to 14 atoms): 9 to 123 s each on 8 vCPUs (AMD EPYC, Intel Xeon).", "CCSD(T) of a molecule or a capped cluster in a triple-zeta basis, with MP2 in a quadruple-zeta one, in PySCF, 4 runs (13 to 18 atoms): 403 to 1,270 s each on 16 vCPUs (AMD EPYC)."]}